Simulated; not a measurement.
{"guest": "Ag", "face": "Al(111)", "about": "Ag in place of Al, from the face inwards. That bears on whether it gathers at the face of a growing film of Al, or is buried in it.", "method": "Plane-wave PAW DFT in VASP 6.6.1, with its usual datasets at 450 eV. rev-vdW-DF2 made the structures, from the proposals of the learned potential PET-MAD. RPBE, BEEF-vdW and r²SCAN+rVV10 are single points on those, with all lengths scaled to each one's own lattice. The face is an ideal one, in a small cell with no other defect, and energies are electronic unless they say otherwise. The slab is Al42, 11.7 Å thick with its lowest 14 atoms held, in a cell of 0.49 nm² by 25.2 Å. Its k-mesh is 3×3 for structures and 7×7 for energies, which are extrapolated from a Gaussian smearing of 0.2 eV, and have a dipole correction. The slab's runs have no spin, and each state was tested for a magnet from one start in rev-vdW-DF2. Against rev-vdW-DF2's, lengths are +0.6% in RPBE, -0.4% in BEEF-vdW, -1.3% in r²SCAN+rVV10. The guest is counted from solid Ag, and the atom that it replaces from solid Al.", "search": "One Al atom was replaced in each of 3 of its planes. At each site, PET-MAD relaxed 32 starts up to 1.5 Å off the site, and DFT the lowest one or two that stayed within 2.4 Å of it and left the other atoms on theirs. Any structure in which whole planes of the film had slid was set aside, even if lower, since these values are for the unfaulted film. The guest may be lower between the atoms, on top of the face, or where a neighbour has filled the site, none of which is sought here, and nor is any barrier.", "known_errors": ["Our check against measurements, mostly quoted ones, had only lone atoms in pure metals, with no halogen and only two on a lattice site. It added the interstitials' zero-point energies. For the deepest H's energy against the enthalpy of solution in the bulk, in 14 cases (H), rev-vdW-DF2 was off by a mean 0.11 eV (24% of their mean size), and by 21% in the changes between them, which met our mark. The first figure is 42% in RPBE, 52% in BEEF-vdW and 23% in r²SCAN+rVV10. For the face's state against the deepest, beside the enthalpy of segregation, in 15 cases (C, S, Si and H), rev-vdW-DF2 was off by a mean 0.29 eV (23% of their mean size), and by 56% in the changes between them, which missed our mark. The first figure is 25% in RPBE, 25% in BEEF-vdW and 30% in r²SCAN+rVV10. Those on a lattice site were off by 0.70 eV (50%) and 0.75 eV (79%), against measurements that we had marked beforehand as weak.", "In random samples, the differences between a case's states and tops moved by a mean 0.01 eV (1% of their mean size) and at most 0.10 eV, in 174 cases, with two more k-points each way in rev-vdW-DF2. Lone atoms' formation energies then moved by a mean 0.01 eV (1% of their mean size) and at most 0.14 eV, in 171 cases. The Bader charges' grid wasn't tested.", "Our DFT code, a second code with its own datasets, differed on the energies between states and tops by a mean 0.02 eV (1% of their mean size) and at most 0.14 eV, in 122 cases, and in r²SCAN+rVV10 by a mean 0.02 eV (1% of their mean size) and at most 0.15 eV, in 122 cases. It didn't repeat the formation energies.", "On lattice sites, a larger slab moved those differences in rev-vdW-DF2 by a mean 0.11 eV (13% of their mean size) and at most 0.53 eV, in 18 cases, and the formation energies by a mean 0.09 eV (5% of their mean size) and at most 0.59 eV, in 20 cases.", "Between the atoms, a larger slab moved those differences in rev-vdW-DF2 by a mean 0.08 eV (4% of their mean size) and at most 0.37 eV, in 9 cases, and the formation energies by a mean 0.05 eV (4% of their mean size) and at most 0.20 eV, in 9 cases.", "With three times the starts, on the same potential, 1 of 119 states and 1 of 15 tops were new or over 0.05 eV lower."], "sites": [{"site_under_the_outermost_atoms_Å": 0.0, "the_guest_lies": "in the site", "formation_energy_eV": {"rev-vdW-DF2": -0.1, "RPBE": -0.14, "BEEF-vdW": -0.07, "r²SCAN+rVV10": -0.01, "range": "0.13 eV, of values near zero", "signs": "too near zero to tell"}, "energy_over_that_at_4.7_Å_eV": {"rev-vdW-DF2": -0.2, "RPBE": -0.31, "BEEF-vdW": -0.35, "r²SCAN+rVV10": -0.32, "range": "0.15 eV, 51% of their mean size", "signs": "agree"}, "in_rev-vdW-DF2": {"move_off_the_site_Å": 0.01, "height_over_the_clean_face's_outermost_atoms_Å": 0.0, "nearest_neighbours_Å": {"Al": [2.85, 2.85, 2.85, 2.85, 2.86, 2.86, 2.87, 2.87, 2.87]}, "bader_charge_e": -0.86, "largest_move_of_a_film_atom_Å": 0.06, "it_and_its_neighbours_Å": "Ag 0.00 0.00 0.00; Al -0.54 -2.80 0.04; Al 2.69 0.93 0.04; Al -2.15 1.87 0.04; Al 2.16 -1.87 0.03; Al -2.70 -0.93 0.03; Al 0.54 2.81 0.03; Al 1.08 1.23 -2.36; Al 0.52 -1.55 -2.36; Al -1.61 0.32 -2.36"}}, {"site_under_the_outermost_atoms_Å": 2.4, "the_guest_lies": "in the site", "formation_energy_eV": {"rev-vdW-DF2": 0.09, "RPBE": 0.15, "BEEF-vdW": 0.26, "r²SCAN+rVV10": 0.27, "range": "0.18 eV, 94% of their mean size", "signs": "agree"}, "energy_over_that_at_4.7_Å_eV": {"rev-vdW-DF2": -0.02, "RPBE": -0.01, "BEEF-vdW": -0.03, "r²SCAN+rVV10": -0.03, "range": "0.02 eV, of values near zero", "signs": "too near zero to tell"}, "in_rev-vdW-DF2": {"move_off_the_site_Å": 0.07, "height_over_the_clean_face's_outermost_atoms_Å": -2.32, "nearest_neighbours_Å": {"Al": [2.85, 2.85, 2.85, 2.86, 2.86, 2.86, 2.9, 2.9, 2.9, 2.91, 2.91, 2.92]}, "bader_charge_e": -1.03, "largest_move_of_a_film_atom_Å": 0.11, "it_and_its_neighbours_Å": "Ag 0.00 0.00 -2.32; Al 2.16 -1.86 -2.35; Al 0.53 2.80 -2.35; Al -2.69 -0.94 -2.35; Al -0.55 -2.81 -2.35; Al -2.16 1.88 -2.35; Al 2.71 0.93 -2.35; Al 0.54 -1.57 -4.70; Al -1.63 0.32 -4.70; Al 1.09 1.25 -4.71; Al -1.07 -1.22 0.10; Al 1.60 -0.31 0.10; Al -0.52 1.55 0.09"}}, {"site_under_the_outermost_atoms_Å": 4.7, "the_guest_lies": "in the site", "formation_energy_eV": {"rev-vdW-DF2": 0.1, "RPBE": 0.16, "BEEF-vdW": 0.28, "r²SCAN+rVV10": 0.31, "range": "0.21 eV, 99% of their mean size", "signs": "agree"}, "in_rev-vdW-DF2": {"move_off_the_site_Å": 0.04, "height_over_the_clean_face's_outermost_atoms_Å": -4.66, "nearest_neighbours_Å": {"Al": [2.83, 2.84, 2.84, 2.86, 2.86, 2.87, 2.87, 2.87, 2.87, 2.94, 2.95, 2.95]}, "bader_charge_e": -1.05, "largest_move_of_a_film_atom_Å": 0.04, "it_and_its_neighbours_Å": "Ag 0.00 0.00 -4.66; Al -1.11 -1.26 -2.38; Al 1.64 -0.33 -2.38; Al -0.54 1.59 -2.38; Al -0.54 -2.81 -4.69; Al 2.71 0.93 -4.69; Al -2.16 1.88 -4.69; Al -2.71 -0.92 -4.69; Al 0.56 2.81 -4.69; Al 2.16 -1.89 -4.69; Al 1.08 1.24 -7.10; Al -1.63 0.31 -7.10; Al 0.53 -1.57 -7.10"}}], "run_times": ["rev-vdW-DF2 single points on a crystal at several volumes in VASP, 2 runs (1 atoms): 347 to 364 s each on 16 vCPUs (AMD EPYC).", "RPBE single points on a crystal at several volumes in VASP, 2 runs (1 atoms): 19 to 27 s each on 16 vCPUs (AMD EPYC).", "BEEF-vdW single points on a crystal at several volumes in VASP, 2 runs (1 atoms): 347 to 414 s each on 16 vCPUs (AMD EPYC).", "r²SCAN+rVV10 single points on a crystal at several volumes in VASP, 2 runs (1 atoms): 100 to 118 s each on 16 vCPUs (AMD EPYC).", "a search with the learned potential PET-MAD, 4 runs (42 atoms): 32 to 47 s each on 16 vCPUs (AMD EPYC, Intel Xeon).", "rev-vdW-DF2 relaxation of a slab in VASP, with the learned potential PET-MAD choosing the steps, 5 runs (42 atoms): 171 to 358 s each on 16 vCPUs (AMD EPYC).", "rev-vdW-DF2 single point on a slab in VASP, with Bader's charges by critic2, 4 runs (42 atoms): 180 to 492 s each on 16 vCPUs (AMD EPYC, Intel Xeon).", "RPBE, BEEF-vdW and r²SCAN+rVV10 single points on a slab in VASP, 4 runs (42 atoms): 1,180 to 1,530 s each on 16 vCPUs (AMD EPYC, Intel Xeon).", "rev-vdW-DF2 test for spin in VASP, 4 runs (42 atoms): 296 to 669 s each on 16 vCPUs (AMD EPYC, Intel Xeon)."]}